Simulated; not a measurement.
{"guest": "C", "face": "NiSi(010)", "about": "C in place of Ni, from the face inwards. That bears on whether it gathers at the face of a growing film of NiSi, or is buried in it. The face was cut from the crystal with a = 5.16, b = 3.36, c = 5.60 Å, with Ni and Si outermost.", "method": "Plane-wave PAW DFT in VASP 6.6.1, with its usual datasets at 450 eV. rev-vdW-DF2 made the structures, from the proposals of the learned potential PET-MAD. RPBE, BEEF-vdW and r²SCAN+rVV10 are single points on those, with all lengths scaled to each one's own lattice. The face is an ideal one, in a small cell with no other defect, and energies are electronic unless they say otherwise. The slab is Ni28Si28, 10.0 Å thick with its lowest 16 atoms held, in a cell of 0.58 nm² by 23.6 Å. Its k-mesh is 3×3 for structures and 5×5 for energies, which are extrapolated from a Gaussian smearing of 0.2 eV, and have a dipole correction. The slab's runs have no spin, and each state was tested for a magnet from one start in rev-vdW-DF2. Against rev-vdW-DF2's, lengths are +1.0% in RPBE, +0.5% in BEEF-vdW, -0.8% in r²SCAN+rVV10. The guest is counted from CH4 less 2 H2, in the gas, and the atom that it replaces from ferromagnetic solid Ni, which needn't be in equilibrium with this compound.", "search": "One Ni atom was replaced in each of 4 of its planes. At each site, PET-MAD relaxed 32 starts up to 1.5 Å off the site, and DFT the lowest one or two that stayed within 2.4 Å of it and left the other atoms on theirs. Any structure in which whole planes of the film had slid was set aside, even if lower, since these values are for the unfaulted film. The guest may be lower between the atoms, on top of the face, or where a neighbour has filled the site, none of which is sought here, and nor is any barrier.", "known_errors": ["Our check against measurements, mostly quoted ones, had only lone atoms in pure metals, with no halogen and only two on a lattice site. It added the interstitials' zero-point energies. For the deepest H's energy against the enthalpy of solution in the bulk, in 14 cases (H), rev-vdW-DF2 was off by a mean 0.11 eV (24% of their mean size), and by 21% in the changes between them, which met our mark. The first figure is 42% in RPBE, 52% in BEEF-vdW and 23% in r²SCAN+rVV10. For the face's state against the deepest, beside the enthalpy of segregation, in 15 cases (C, S, Si and H), rev-vdW-DF2 was off by a mean 0.29 eV (23% of their mean size), and by 56% in the changes between them, which missed our mark. The first figure is 25% in RPBE, 25% in BEEF-vdW and 30% in r²SCAN+rVV10. Those on a lattice site were off by 0.70 eV (50%) and 0.75 eV (79%), against measurements that we had marked beforehand as weak.", "In random samples, the differences between a case's states and tops moved by a mean 0.01 eV (1% of their mean size) and at most 0.10 eV, in 174 cases, with two more k-points each way in rev-vdW-DF2. Lone atoms' formation energies then moved by a mean 0.01 eV (1% of their mean size) and at most 0.14 eV, in 171 cases. The Bader charges' grid wasn't tested.", "Our DFT code, a second code with its own datasets, differed on the energies between states and tops by a mean 0.02 eV (1% of their mean size) and at most 0.14 eV, in 122 cases, and in r²SCAN+rVV10 by a mean 0.02 eV (1% of their mean size) and at most 0.15 eV, in 122 cases. It didn't repeat the formation energies.", "On lattice sites, a larger slab moved those differences in rev-vdW-DF2 by a mean 0.11 eV (13% of their mean size) and at most 0.53 eV, in 18 cases, and the formation energies by a mean 0.09 eV (5% of their mean size) and at most 0.59 eV, in 20 cases.", "Between the atoms, a larger slab moved those differences in rev-vdW-DF2 by a mean 0.08 eV (4% of their mean size) and at most 0.37 eV, in 9 cases, and the formation energies by a mean 0.05 eV (4% of their mean size) and at most 0.20 eV, in 9 cases.", "With three times the starts, on the same potential, 1 of 119 states and 1 of 15 tops were new or over 0.05 eV lower."], "sites": [{"site_under_the_outermost_atoms_Å": 0.1, "the_guest_lies": "beside or over the vacancy, rather than in it", "formation_energy_eV": {"rev-vdW-DF2": 2.73, "RPBE": 2.96, "BEEF-vdW": 2.73, "r²SCAN+rVV10": 2.77, "range": "0.23 eV, 8% of their mean size", "signs": "agree"}, "energy_over_that_at_5.0_Å_eV": {"rev-vdW-DF2": -1.68, "RPBE": -1.82, "BEEF-vdW": -1.83, "r²SCAN+rVV10": -1.95, "range": "0.27 eV, 15% of their mean size", "signs": "agree"}, "in_rev-vdW-DF2": {"move_off_the_site_Å": 1.78, "height_over_the_clean_face's_outermost_atoms_Å": 0.27, "nearest_neighbours_Å": {"Si": [1.85, 1.87, 1.87], "Ni": [2.11]}, "bader_charge_e": -2.17, "largest_move_of_a_film_atom_Å": 1.45, "it_and_its_neighbours_Å": "C 0.00 0.00 0.27; Si 1.42 1.17 0.12; Si -1.79 0.44 0.00; Si 0.56 -1.59 -0.54; Ni -0.30 0.23 -1.81"}}, {"site_under_the_outermost_atoms_Å": 1.6, "the_guest_lies": "beside or over the vacancy, rather than in it", "formation_energy_eV": {"rev-vdW-DF2": 3.27, "RPBE": 3.58, "BEEF-vdW": 3.36, "r²SCAN+rVV10": 3.46, "range": "0.31 eV, 9% of their mean size", "signs": "agree"}, "energy_over_that_at_5.0_Å_eV": {"rev-vdW-DF2": -1.14, "RPBE": -1.21, "BEEF-vdW": -1.2, "r²SCAN+rVV10": -1.26, "range": "0.12 eV, 10% of their mean size", "signs": "agree"}, "in_rev-vdW-DF2": {"move_off_the_site_Å": 1.76, "height_over_the_clean_face's_outermost_atoms_Å": 0.07, "nearest_neighbours_Å": {"Si": [1.82, 1.83, 2.07], "Ni": [1.98]}, "bader_charge_e": -2.08, "largest_move_of_a_film_atom_Å": 0.58, "it_and_its_neighbours_Å": "C 0.00 0.00 0.07; Si 0.58 -1.71 -0.13; Si 1.03 1.51 0.00; Ni -1.44 1.35 0.18; Si -1.38 -0.24 -1.45"}}, {"site_under_the_outermost_atoms_Å": 3.3, "the_guest_lies": "beside or over the vacancy, rather than in it", "formation_energy_eV": {"rev-vdW-DF2": 4.19, "RPBE": 4.55, "BEEF-vdW": 4.32, "r²SCAN+rVV10": 4.48, "range": "0.36 eV, 8% of their mean size", "signs": "agree"}, "energy_over_that_at_5.0_Å_eV": {"rev-vdW-DF2": -0.22, "RPBE": -0.24, "BEEF-vdW": -0.24, "r²SCAN+rVV10": -0.24, "range": "0.02 eV, 9% of their mean size", "signs": "agree"}, "in_rev-vdW-DF2": {"move_off_the_site_Å": 0.95, "height_over_the_clean_face's_outermost_atoms_Å": -3.29, "nearest_neighbours_Å": {"Si": [1.9, 1.9, 1.91, 2.15], "Ni": [2.0]}, "bader_charge_e": -2.32, "largest_move_of_a_film_atom_Å": 0.58, "it_and_its_neighbours_Å": "C 0.00 0.00 -3.29; Si -0.38 0.69 -5.02; Si -0.41 0.74 -1.59; Si 1.63 -0.98 -3.28; Ni 1.15 1.64 -3.35; Si -2.14 -0.18 -3.31"}}, {"site_under_the_outermost_atoms_Å": 5.0, "the_guest_lies": "beside or over the vacancy, rather than in it", "formation_energy_eV": {"rev-vdW-DF2": 4.41, "RPBE": 4.79, "BEEF-vdW": 4.56, "r²SCAN+rVV10": 4.72, "range": "0.38 eV, 8% of their mean size", "signs": "agree"}, "in_rev-vdW-DF2": {"move_off_the_site_Å": 0.95, "height_over_the_clean_face's_outermost_atoms_Å": -4.98, "nearest_neighbours_Å": {"Si": [1.9, 1.9, 1.9, 2.15], "Ni": [2.01]}, "bader_charge_e": -2.32, "largest_move_of_a_film_atom_Å": 0.51, "it_and_its_neighbours_Å": "C 0.00 0.00 -4.98; Si 0.38 -0.72 -3.27; Si 0.37 -0.70 -6.71; Si -1.68 0.89 -4.96; Ni -1.18 -1.62 -4.99; Si 2.14 0.15 -4.99"}}], "doubts": ["Some of these results are doubtful; see the notes after them."], "notes_on_the_results": {"doubts": ["The state at 0.1 Å has one of the film's atoms 1.4 Å off its site, so its energy includes that rearrangement."]}, "run_times": ["rev-vdW-DF2 single points on a crystal at several volumes in VASP, 2 runs (1 to 8 atoms): 356 to 1,259 s each on 16 vCPUs (AMD EPYC).", "RPBE single points on a crystal at several volumes in VASP, 2 runs (1 to 8 atoms): 41 to 200 s each on 16 vCPUs (AMD EPYC).", "BEEF-vdW single points on a crystal at several volumes in VASP, 2 runs (1 to 8 atoms): 380 to 592 s each on 16 vCPUs (AMD EPYC).", "r²SCAN+rVV10 single points on a crystal at several volumes in VASP, 2 runs (1 to 8 atoms): 106 to 719 s each on 16 vCPUs (AMD EPYC).", "a search with the learned potential PET-MAD, 5 runs (56 atoms): 50 to 71 s each on 16 vCPUs (AMD EPYC).", "rev-vdW-DF2 relaxation of a slab in VASP, with the learned potential PET-MAD choosing the steps, 7 runs (56 atoms): 329 to 827 s each on 16 vCPUs (AMD EPYC, Intel Xeon).", "rev-vdW-DF2 single point on a slab in VASP, with Bader's charges by critic2, 5 runs (56 atoms): 396 to 743 s each on 16 vCPUs (AMD EPYC, Intel Xeon).", "RPBE, BEEF-vdW and r²SCAN+rVV10 single points on a slab in VASP, 5 runs (56 atoms): 1,693 to 4,529 s each on 16 vCPUs (AMD EPYC, Intel Xeon).", "rev-vdW-DF2 test for spin in VASP, 5 runs (56 atoms): 864 to 2,964 s each on 16 vCPUs (AMD EPYC, Intel Xeon).", "rev-vdW-DF2 relaxation of a molecule, and its single points in four functionals, in VASP, 2 runs (2 to 5 atoms): 132 to 153 s each on 16 vCPUs (AMD EPYC)."]}